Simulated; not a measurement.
{"title": "Mg dissolved in MoP", "series": ["Guests in MoP, between the sites", "Guests in MoP, on the Mo site", "Mg in conducting borides, oxides and phosphides, between the sites", "Mg in conducting borides, oxides and phosphides, on a metal's site"], "method": "Plane-wave PAW DFT in our DFT code, in a neutral periodic cell of the ideal crystal, of fixed size, at 0 K, with no zero-point energy or spin–orbit coupling. The learned potential PET-OMat-S 1.0 proposed starting structures, and gives none of the values. r²SCAN relaxed them with quicker settings: a 2×2×2 k-mesh, a smearing of 0.2 eV, coarser grids, larger cores for a host's late metals, and plane waves that fade out around 390 eV. r²SCAN's energies are single points at those structures, on a 5×5×5 mesh (interpolated from a coarser one) with that cutoff at 450 eV and a search for lower electronic and magnetic states, and are extrapolated from a smearing of 0.1 eV to none. PBEsol, RPBE and optB86b-vdW gave single points on the coarse mesh, with spin only where r²SCAN has moments and with those structures stretched to each one's own lattice, and take r²SCAN's correction for the mesh.", "definitions": "A solution energy is that of putting one guest atom in the crystal, and is positive where that costs energy. The guest comes from hexagonal close-packed Mg. A removed host atom goes to a reservoir at either of two limits. Each is where the host meets that pure element (body-centred cubic Mo; black P) or, if that comes first, where the other element's vacancies cost nothing. Each method has its own limits, which are named as in r²SCAN. These are outer bounds, which ignore antisites, the host's other compounds and any that the guest would form. A relaxation volume is by how much the defect would swell the crystal at a fixed shape (which the bulk modulus also assumes), from the cell's pressure. The strain energy is roughly what that swelling would take off the solution energy, and hasn't been taken off. A route's highest saddle includes the making of any vacancy, and so is its activation energy in equilibrium, along its easiest direction. Routes and sites that aren't listed aren't compared, and may be lower.", "known_errors": "These solution energies haven't been checked against measurements. Interstitials' barriers in compounds haven't been checked against measurements. In compounds, activation energies were on average 51% off the measured ones, and 9 of 10 were too high. That misses our mark for the values. In tests, a final mesh 1.6 times as dense moved 9 solution energies by 0.03 eV on average (0.9% of their size, and 0.06 eV at most). Cells of twice the size moved 15 solution energies by 0.05 eV on average (1.4% of their size, and 0.19 eV at most). VASP in our DFT code's place moved 9 solution energies by 0.01 eV on average (0.3% of their size, and 0.03 eV at most).", "doubts": ["Some of these results are doubtful; see the notes after them."], "host": {"name": "MoP", "structure": "WC type", "space_group": "P-6m2 (187)", "r²SCAN lattice constants, Å": [3.236, 3.236, 3.181], "r²SCAN bulk modulus, GPa": 233, "supercell": "128 sites, at least 12.73 Å from their images", "formation energy, eV per atom": {"r²SCAN": -0.71, "PBEsol": -0.76, "RPBE": -0.63, "optB86b-vdW": -0.69}, "r²SCAN mean Bader charges, e": {"Mo": 0.81, "P": -0.81}, "r²SCAN chemical potentials, in eV from the pure elements'": {"Mo-rich": {"Mo": 0.0, "P": -1.41}, "P-rich": {"Mo": -1.41, "P": 0.0}}}, "sites": {"on the Mo site": {"solution energy, eV": {"against pure Mo": {"r²SCAN": 1.54, "PBEsol": 1.77, "RPBE": 1.56, "optB86b-vdW": 1.55}, "Mo-rich": {"r²SCAN": 1.54, "PBEsol": 1.77, "RPBE": 1.56, "optB86b-vdW": 1.55}, "P-rich": {"r²SCAN": 0.12, "PBEsol": 0.25, "RPBE": 0.3, "optB86b-vdW": 0.18}}, "agreement": "r²SCAN, PBEsol, RPBE and optB86b-vdW put its value against pure Mo from 1.54 to 1.77 eV, a spread of 15% of r²SCAN's value.", "in r²SCAN": {"guest's nearest atoms' distances, Å": {"P": [2.54, 2.54, 2.54, 2.54, 2.54, 2.54], "Mo": [3.17, 3.17, 3.25, 3.25, 3.25, 3.25, 3.25, 3.25]}, "guest's Bader charge, e": 1.66, "guest's Bader volume, Å³": 5.0, "guest's moment, μB": 0.0, "relaxation volume, Å³": 5.3, "those distances in the perfect crystal, Å": {"P": [2.45, 2.45, 2.45, 2.45, 2.45, 2.45], "Mo": [3.18, 3.18]}, "guest's distance from the site, Å": 0.0, "largest move of a host atom, Å": 0.09, "strain energy of the fixed cell, eV": 0.01, "atoms around the guest (x y z from it, Å)": "P -1.66 -0.96 1.66; P 1.66 -0.96 -1.66; P -1.66 -0.96 -1.66; P 1.66 -0.96 1.66; P 0.00 1.92 -1.66; P 0.00 1.92 1.66; Mo 0.00 0.00 -3.17; Mo 0.00 0.00 3.17; Mo -3.25 0.00 0.00; Mo -1.63 -2.81 0.00; Mo -1.62 2.81 0.00; Mo 1.62 2.82 0.00; Mo 1.63 -2.81 0.00; Mo 3.25 0.00 0.00"}}, "added, as an interstitial": {"solution energy, eV": {"r²SCAN": 5.83, "PBEsol": 6.02, "RPBE": 5.83, "optB86b-vdW": 5.75}, "agreement": "r²SCAN, PBEsol, RPBE and optB86b-vdW put it from 5.75 to 6.02 eV, a spread of 5% of r²SCAN's value.", "in r²SCAN": {"form": "The guest lies off the sites, 1.87 Å from the nearest.", "guest's nearest atoms' distances, Å": {"P": [2.17, 2.17, 2.17], "Mo": [2.53, 2.53, 2.53, 2.53, 2.53, 2.53]}, "guest's Bader charge, e": 1.54, "guest's Bader volume, Å³": 3.9, "guest's moment, μB": 0.0, "relaxation volume, Å³": 16.9, "atoms around the guest (x y z from it, Å)": "P 1.88 1.09 0.00; P 0.00 -2.17 0.00; P -1.88 1.09 0.00; Mo 1.69 -0.97 1.61; Mo 1.69 -0.97 -1.61; Mo -1.69 -0.97 1.61; Mo 0.00 1.95 1.61; Mo -1.69 -0.97 -1.61; Mo 0.00 1.95 -1.61", "strain energy of the fixed cell, eV": 0.11}}}, "compared": {"Mo-rich": {"lowest of these sites": {"r²SCAN": "Mo site", "PBEsol": "Mo site", "RPBE": "Mo site", "optB86b-vdW": "Mo site"}, "each route's highest saddle over the guest on its lowest site, eV": {"as an interstitial": {"r²SCAN": 5.37, "PBEsol": 5.18, "RPBE": 5.18, "optB86b-vdW": 5.26}, "by Mo vacancies": {"r²SCAN": 6.03, "PBEsol": 6.31, "RPBE": 5.64, "optB86b-vdW": 5.96}}, "lowest of these routes": {"r²SCAN": "as an interstitial", "PBEsol": "as an interstitial", "RPBE": "as an interstitial", "optB86b-vdW": "as an interstitial"}}, "P-rich": {"lowest of these sites": {"r²SCAN": "Mo site", "PBEsol": "Mo site", "RPBE": "Mo site", "optB86b-vdW": "Mo site"}, "each route's highest saddle over the guest on its lowest site, eV": {"as an interstitial": {"r²SCAN": 6.78, "PBEsol": 6.7, "RPBE": 6.43, "optB86b-vdW": 6.63}, "by Mo vacancies": {"r²SCAN": 4.62, "PBEsol": 4.79, "RPBE": 4.39, "optB86b-vdW": 4.59}}, "lowest of these routes": {"r²SCAN": "by Mo vacancies", "PBEsol": "by Mo vacancies", "RPBE": "by Mo vacancies", "optB86b-vdW": "by Mo vacancies"}}}, "notes_on_the_results": {"doubts": ["The route by Mo vacancies has doubts, which its own record lists."]}, "run_times": ["r²SCAN relaxation of the perfect supercell, in our DFT code (128 atoms): 72 s on 16 vCPUs (AMD EPYC).", "r²SCAN single points at the full cutoff, on the fine mesh with a search for lower electronic states, and on the coarse mesh, in our DFT code (128 atoms): 1,116 s on 16 vCPUs (Intel Xeon).", "single points in PBEsol, RPBE, optB86b-vdW, in our DFT code (128 atoms): 131 s on 8 vCPUs (AMD EPYC).", "relaxations of a reference crystal or molecule in each functional, in our DFT code, 8 runs (1 to 8 atoms): 5 to 62 s each on 8 vCPUs (AMD EPYC).", "a search for single sites' forms with the learned potential PET-OMat-S 1.0, which only proposes structures (128 atoms): 56 s on 4 vCPUs (AMD EPYC).", "r²SCAN relaxations of one site, in our DFT code (128 atoms): 131 s on 8 vCPUs (AMD EPYC 9755).", "r²SCAN single points at the full cutoff, on the fine mesh with a search for lower electronic states, and on the coarse mesh, in our DFT code, 5 runs (128 to 129 atoms): 33 to 69 s each on one H100.", "single points in PBEsol, RPBE, optB86b-vdW, in our DFT code, 2 runs (128 to 129 atoms): 10 to 25 s each on one H100.", "a search for forms and paths with the learned potential PET-OMat-S 1.0, which only proposes structures (129 atoms): 626 s on 8 vCPUs (Intel Xeon).", "a stretch of the search for the lowest path, which is many r²SCAN relaxations and elastic bands, in our DFT code (129 atoms): 355 s on one H100."]}